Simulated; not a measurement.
{"formula": "Ba2Co2AlF11", "space_group": "P3_2", "property": "band gap", "method": {"name": "HSE06, without phonons or spin–orbit coupling", "program": "dft", "known_error": "In our tests on 44 magnetic insulators of 3d metals, HSE06 missed the measured gap, mostly an edge of absorption, by 0.7 eV on average, and was usually too wide."}, "notes": ["Excitations within a partly filled d shell can absorb light far below this gap.", "The remaining notes are on the crystal's structure and ground state.", "r²SCAN+U can choose the wrong magnetic order, or give one to a crystal that really has none."], "caution": "The crystal's structure or ground state is in some doubt; see the notes after the results.", "structure": {"cell": {"a": 7.318, "c": 14.135}, "sites": [["Ba", "3a", 0.0159, 0.1725, 0], ["Ba", "3a", 0.5266, 0.2028, 0.802], ["Co", "3a", 0.1042, 0.4783, 0.7455], ["Co", "3a", 0.3286, 0.3138, 0.5867], ["Al", "3a", 0.1674, 0.5054, 0.2644], ["F", "3a", 0.0329, 0.1781, 0.5474], ["F", "3a", 0.0842, 0.3971, 0.1525], ["F", "3a", 0.0707, 0.7253, 0.0548], ["F", "3a", 0.0756, 0.6023, 0.6049], ["F", "3a", 0.2171, 0.564, 0.8906], ["F", "3a", 0.2288, 0.5879, 0.3865], ["F", "3a", 0.2489, 0.0084, 0.6457], ["F", "3a", 0.3099, 0.1219, 0.1128], ["F", "3a", 0.4259, 0.3911, 0.9408], ["F", "3a", 0.4141, 0.3245, 0.4498], ["F", "3a", 0.5746, 0.2008, 0.2904]], "relaxed_in": "r²SCAN+U (U = 2.3 eV on Co)", "starting_structure": "a calculated one from the Materials Project"}, "values": {"band_gap_eV": 4.98, "gap_type": "direct", "valence_top_at": "Γ", "conduction_bottom_at": "Γ", "least_direct_gap_eV": 4.98, "sizes_of_the_largest_moments_within_atomic_spheres_μB": {"Co": 2.61}}, "ground_state": {"method": "r²SCAN+U", "program": "dft", "energy_above_hull_meV_per_atom": 32, "band_gap_eV": 3.85, "magnetic_order": "ferrimagnetic", "kind_of_order_is_decided_in_this_method": false}, "notes_on_the_results": {"notes": ["Both edges belong to the spin of the positive moments.", "The remaining notes are on the crystal's structure and ground state.", "The magnetic order is undecided, since the lowest states are too close to rank with confidence. Its opposed Co moments are equal, as in an antiferromagnet, and it counts as ferrimagnetic only because no symmetry relates their sites."]}, "run_times": {"this_property": ["HSE06 single point with band energies (48 atoms, 9 k-points, bands at 8 k-points, spin-polarised): 8.7 min on 32 vCPUs (Intel Xeon)."]}}